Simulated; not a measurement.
{"formula": "Sc2Ru5AlB2", "space_group": "P4/mbm", "property": "Bader charges", "method": {"name": "r²SCAN, with Bader's analysis of the density", "program": "our DFT code", "known_error": "In our tests on over 100 crystals, our DFT code's and VASP's mean charges of an element differed by 0.01 e in the median, and by about 0.3 e at most, in perchlorates, where our DFT code's match a calculation with all the electrons."}, "notes": ["Sites are numbered by element in the order of the structure's list, and are given only where an element's atoms differ by 0.05 e or more.", "A Bader charge is not an oxidation state: in a salt it's usually smaller, and in an alloy it also counts how the atoms share the space.", "Our own script averages the atoms' charges, and gives any maximum of the density on a bond between two like atoms of a non-metal or metalloid to those atoms.", "Electrons between the atoms, as in an electride, count as an atom's unless the density has a maximum there."], "structure": {"cell": {"a": 9.311, "c": 3.013}, "sites": [["Sc", "4g", 0.1751, 0.6751, 0], ["Ru", "2c", 0, 0.5, 0.5], ["Ru", "8j", 0.0702, 0.2149, 0.5], ["Al", "2a", 0, 0, 0], ["B", "4g", 0.3743, 0.8743, 0]], "relaxed_in": "r²SCAN", "starting_structure": "a calculated one from the Alexandria database"}, "values": {"mean_charges_e": {"Sc": 1.59, "Ru": -0.86, "Al": 1.77, "B": -0.33}, "charges_of_unlike_sites_e": {"Ru1": -0.46, "Ru2": -0.96}, "mean_basin_volumes_Å3": {"Sc": 9.7, "Ru": 17.9, "Al": 6.2, "B": 7.7}}, "ground_state": {"method": "r²SCAN", "program": "our DFT code", "energy_above_hull_meV_per_atom": 0, "magnetic_order": "none"}, "run_times": {"this_property": ["Our DFT code, r²SCAN single point with Bader charges (20 atoms, 352 k-points): 32 s on 16 vCPUs (Intel Xeon)."]}}